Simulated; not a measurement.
{"formula": "Y2PtAu3Ga4", "space_group": "P-4m2", "property": "orbital make-up of the electronic states", "method": {"name": "r²SCAN, with Löwdin's projections of the states", "program": "our DFT code", "known_error": "In our tests on 61 crystals, our DFT code and VASP agreed within 0.05 eV on a centre and 1 point on a share nine times in ten, but another choice of orbitals often changes a share by 10 to 60% of itself, and typically moves a centre by 0.1 eV, or by 0.3 for an early metal's d and 0.7 for a metal's p."}, "notes": ["Our DFT code projects the states on free atoms' orbitals, made orthogonal by Löwdin's method, and our own script averages over energy, so counts and shares are approximate.", "A shell's centre is the mean energy of the middle 80% of its filled states, over all its element's atoms, and its marks are the means around their 10% and 90% points. Its count includes its share of the bonds, so a formally empty shell has one too.", "Energies are from the Fermi level, and states are counted down to −12 eV, or −17 for Y 4d, Ga 4s and Ga 4p. A shell may have gaps between its marks, so its centre is a mean and needn't be a level. Weight in a distant band can pull a mark far out, and the centre too.", "Densities of states are of both spins, and are converged to about 5%, except beside narrow peaks and in dips. Those at the Fermi level are averaged over about 0.1 eV, so beside a steep edge they take in its tail.", "The rest of the states lies in shells that aren't named, such as most elements' outer s, or in no orbital, as between the atoms. Most metals' empty p shells aren't projected on, so their neighbours' counts and shares take in part of that weight.", "The d shell of Y is wide enough to take in part of the neighbours' states, so its weight in the filled states and at the Fermi level can be too high.", "These states are calculated without spin–orbit coupling, which would split Au 5d and Pt 5d."], "structure": {"cell": {"a": 4.253, "c": 10.646}, "sites": [["Y", "2g", 0, 0.5, 0.2445], ["Pt", "1a", 0, 0, 0], ["Au", "1b", 0.5, 0.5, 0], ["Au", "2g", 0, 0.5, 0.6386], ["Ga", "1c", 0.5, 0.5, 0.5], ["Ga", "1d", 0, 0, 0.5], ["Ga", "2g", 0, 0.5, 0.8704]], "relaxed_in": "r²SCAN", "starting_structure": "a calculated one from the Alexandria database"}, "values": {"filled_shells": {"Y 4d": {"electrons_per_atom": 2.0, "centre_eV": -2.52, "lower_mark_eV": -7.2, "upper_mark_eV": -0.3}, "Pt 5d": {"electrons_per_atom": 9.0, "centre_eV": -3.47, "lower_mark_eV": -5.5, "upper_mark_eV": -1.7}, "Au 5d": {"electrons_per_atom": 9.5, "centre_eV": -5.53, "lower_mark_eV": -6.6, "upper_mark_eV": -3.9}, "Ga 4s": {"electrons_per_atom": 1.2, "centre_eV": -7.04, "lower_mark_eV": -9.7, "upper_mark_eV": -2.0}, "Ga 4p": {"electrons_per_atom": 2.4, "centre_eV": -3.51, "lower_mark_eV": -7.3, "upper_mark_eV": -0.6}}, "states_at_the_fermi_level_per_eV_per_atom": 0.46, "mean_states_per_eV_per_atom_in_ranges_from_the_fermi_level": {"−1.5 to 0 eV": 0.46, "−0.3 to 0 eV": 0.43, "0 to 0.3 eV": 0.44, "0 to 1.5 eV": 0.37}, "shares_at_the_fermi_level_percent": {"Y 4d": 37, "Ga 4p": 34, "Pt 5d": 9, "Au 5d": 8, "Ga 4s": 4, "the rest": 9}, "states_at_the_fermi_level_per_eV_per_atom_of_its_element": {"Y 4d": 0.84, "Pt 5d": 0.43, "Au 5d": 0.12, "Ga 4s": 0.046, "Ga 4p": 0.39}}, "ground_state": {"method": "r²SCAN", "program": "our DFT code", "energy_above_hull_meV_per_atom": 33, "magnetic_order": "none"}, "notes_on_the_results": {"notes": ["Within 1.5 eV of the Fermi level the density of states, per eV and atom and averaged over about 0.1 eV, is highest (0.61) at −0.80 eV. It stays above half of that from −2.18 to +0.72 eV, which reaches beyond those 1.5 eV. Within 1.5 eV of the Fermi level it is lowest (0.31) at +0.75 eV."]}, "run_times": {"this_property": ["Our DFT code, r²SCAN single point with density of states (10 atoms, 256 k-points, 1,792-point k-mesh for the density of states): 35 s on 16 vCPUs (AMD EPYC)."]}}